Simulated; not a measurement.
{"series": "Ions by the loss of F from MoF2X, in the gas", "what_changes": "the ligand X", "about": "These values are gathered from the members' own records, and the series may have further members that aren't given here. A pair of members is compared in the methods that have both. The methods disagree on it if two put it in opposite orders, each by more than any stated margin, and it's otherwise too close to tell if one is within that margin. Signs are counted likewise. A percentage is null where the mean size is within the margin. Agreement between methods doesn't show that they're right.", "quantities": [{"quantity": "the threshold at 0 K of dissociative attachment, with the electron on what is lost, in eV", "methods_and_checks": ["A threshold is the least energy that an electron has to bring for the parts at rest, with no barrier or resonance calculated, and a negative one means that the step gives out energy. Single points in PySCF, in a triple-zeta basis with diffuse functions (quadruple zeta for CCSD(T)), on ωB97X-D3(BJ) structures, with a shared spin–orbit shift and, unless the value is vertical, zero-point energy. A member may never have been made. Each ion has the lowest form that any start reached. Other isomers weren't searched for, and may lie lower. Thresholds of attachment aren't checked against measurements."], "members": [{"member": "e⁻ + MoCpF2 → MoCpF + F⁻ (X = Cp)", "note": "The methods disagree on the spin of MoCpF2: the doublet is lower in ωB97M-V, by up to 0.04 eV. The relaxed MoCpF2 is taken as the quartet in every method. ", "ωB97M-V": 1.48, "PBE0-D3(BJ)": 1.52, "r²SCAN-D4": 1.66, "B2GP-PLYP-D3(BJ)": 1.34, "CCSD(T)": 1.41}, {"member": "e⁻ + MoHF2 → MoHF + F⁻ (X = H)", "ωB97M-V": 2.04, "PBE0-D3(BJ)": 2.01, "r²SCAN-D4": 2.08, "B2GP-PLYP-D3(BJ)": 2.01, "CCSD(T)": 2.02}, {"member": "e⁻ + MoMeF2 → MoMeF + F⁻ (X = Me)", "ωB97M-V": 2.13, "PBE0-D3(BJ)": 2.1, "r²SCAN-D4": 2.16, "B2GP-PLYP-D3(BJ)": 2.09, "CCSD(T)": 2.1}, {"member": "e⁻ + MoF3 → MoF2 + F⁻ (X = F)", "ωB97M-V": 2.11, "PBE0-D3(BJ)": 2.11, "r²SCAN-D4": 2.19, "B2GP-PLYP-D3(BJ)": 2.07, "CCSD(T)": 2.07}, {"member": "e⁻ + MoF2Cl → MoFCl + F⁻ (X = Cl)", "ωB97M-V": 2.0, "PBE0-D3(BJ)": 2.01, "r²SCAN-D4": 2.1, "B2GP-PLYP-D3(BJ)": 1.97, "CCSD(T)": 1.97}, {"member": "e⁻ + MoF2(NH2) → MoF(NH2) + F⁻ (X = NH2, amido)", "ωB97M-V": 2.19, "PBE0-D3(BJ)": 2.17, "r²SCAN-D4": 2.25, "B2GP-PLYP-D3(BJ)": 2.14, "CCSD(T)": 2.12}, {"member": "e⁻ + MoF2(OH) → MoF(OH) + F⁻ (X = OH, hydroxo)", "ωB97M-V": 2.18, "PBE0-D3(BJ)": 2.17, "r²SCAN-D4": 2.25, "B2GP-PLYP-D3(BJ)": 2.14, "CCSD(T)": 2.13}], "agreement": {"margin": 0.05, "all methods": {"on_each_member's_sign": {"agree": 7, "disagree": 0}, "on_each_pair's_order": {"agree": 14, "disagree": 0, "too_close_to_tell": 7}}, "PBE0-D3(BJ) against ωB97M-V": {"on_each_member's_sign": {"agree": 7, "disagree": 0}, "on_each_pair's_order": {"agree": 17, "disagree": 0, "too_close_to_tell": 4}, "mean_difference": -0.00571, "mean_absolute_difference_as_percent_of_the_mean_size": 1.0, "mean_absolute_difference_in_changes_between_members_as_percent_of_their_mean_size": 12.0}, "r²SCAN-D4 against ωB97M-V": {"on_each_member's_sign": {"agree": 7, "disagree": 0}, "on_each_pair's_order": {"agree": 17, "disagree": 0, "too_close_to_tell": 4}, "mean_difference": 0.08, "mean_absolute_difference_as_percent_of_the_mean_size": 4.0, "mean_absolute_difference_in_changes_between_members_as_percent_of_their_mean_size": 22.9}, "B2GP-PLYP-D3(BJ) against ωB97M-V": {"on_each_member's_sign": {"agree": 7, "disagree": 0}, "on_each_pair's_order": {"agree": 16, "disagree": 0, "too_close_to_tell": 5}, "mean_difference": -0.0529, "mean_absolute_difference_as_percent_of_the_mean_size": 2.6, "mean_absolute_difference_in_changes_between_members_as_percent_of_their_mean_size": 14.3}, "CCSD(T) against ωB97M-V": {"on_each_member's_sign": {"agree": 7, "disagree": 0}, "on_each_pair's_order": {"agree": 14, "disagree": 0, "too_close_to_tell": 7}, "mean_difference": -0.0443, "mean_absolute_difference_as_percent_of_the_mean_size": 2.2, "mean_absolute_difference_in_changes_between_members_as_percent_of_their_mean_size": 9.7}}}, {"quantity": "the threshold at 0 K of dissociative ionisation, in eV", "methods_and_checks": ["A threshold is the least energy that an electron has to bring for the parts at rest, with no barrier or resonance calculated, and a negative one means that the step gives out energy. Single points in PySCF, in a triple-zeta basis with diffuse functions (quadruple zeta for CCSD(T)), on ωB97X-D3(BJ) structures, with a shared spin–orbit shift and, unless the value is vertical, zero-point energy. A member may never have been made. Each ion has the lowest form that any start reached. Other isomers weren't searched for, and may lie lower. The check that follows covers only the members that are marked as within it. On 16 measured thresholds of dissociative ionisation (of halomethanes, three hydrides and three carbonyls), ωB97M-V is off by a mean of 0.25 eV (2.1%), which passes the limit of 3% that was set beforehand, as do its trends."], "members": [{"member": "e⁻ + MoCpF2 → MoCpF⁺ + F + 2 e⁻ (X = Cp)", "note": "The methods disagree on the spin of MoCpF2: the doublet is lower in ωB97M-V, by up to 0.04 eV. The relaxed MoCpF2 is taken as the quartet in every method. ", "ωB97M-V": 11.5, "PBE0-D3(BJ)": 11.32, "r²SCAN-D4": 11.5, "B2GP-PLYP-D3(BJ)": 11.35, "CCSD(T)": 11.44}, {"member": "e⁻ + MoHF2 → MoHF⁺ + F + 2 e⁻ (X = H)", "ωB97M-V": 13.82, "PBE0-D3(BJ)": 13.81, "r²SCAN-D4": 14.07, "B2GP-PLYP-D3(BJ)": 13.88, "CCSD(T)": 13.96}, {"member": "e⁻ + MoMeF2 → MoMeF⁺ + F + 2 e⁻ (X = Me)", "ωB97M-V": 13.39, "PBE0-D3(BJ)": 13.35, "r²SCAN-D4": 13.59, "B2GP-PLYP-D3(BJ)": 13.46, "CCSD(T)": 13.55}, {"member": "e⁻ + MoF3 → MoF2⁺ + F + 2 e⁻ (X = F)", "ωB97M-V": 14.12, "PBE0-D3(BJ)": 14.11, "r²SCAN-D4": 14.36, "B2GP-PLYP-D3(BJ)": 14.18, "CCSD(T)": 14.26}, {"member": "e⁻ + MoF2Cl → MoFCl⁺ + F + 2 e⁻ (X = Cl)", "ωB97M-V": 14.08, "PBE0-D3(BJ)": 13.97, "r²SCAN-D4": 14.03, "B2GP-PLYP-D3(BJ)": 14.0, "CCSD(T)": 14.03}, {"member": "e⁻ + MoF2(NH2) → MoF(NH2)⁺ + F + 2 e⁻ (X = NH2, amido)", "ωB97M-V": 13.22, "PBE0-D3(BJ)": 13.11, "r²SCAN-D4": 13.16, "B2GP-PLYP-D3(BJ)": 13.2, "CCSD(T)": 13.21}, {"member": "e⁻ + MoF2(OH) → MoF(OH)⁺ + F + 2 e⁻ (X = OH, hydroxo)", "ωB97M-V": 13.38, "PBE0-D3(BJ)": 13.29, "r²SCAN-D4": 13.36, "B2GP-PLYP-D3(BJ)": 13.29, "CCSD(T)": 13.31}], "agreement": {"margin": 0.05, "all methods": {"on_each_member's_sign": {"agree": 7, "disagree": 0}, "on_each_pair's_order": {"agree": 18, "disagree": 0, "too_close_to_tell": 3}}, "PBE0-D3(BJ) against ωB97M-V": {"on_each_member's_sign": {"agree": 7, "disagree": 0}, "on_each_pair's_order": {"agree": 19, "disagree": 0, "too_close_to_tell": 2}, "mean_difference": -0.0786, "mean_absolute_difference_as_percent_of_the_mean_size": 0.6, "mean_absolute_difference_in_changes_between_members_as_percent_of_their_mean_size": 7.8}, "r²SCAN-D4 against ωB97M-V": {"on_each_member's_sign": {"agree": 7, "disagree": 0}, "on_each_pair's_order": {"agree": 18, "disagree": 0, "too_close_to_tell": 3}, "mean_difference": 0.08, "mean_absolute_difference_as_percent_of_the_mean_size": 0.9, "mean_absolute_difference_in_changes_between_members_as_percent_of_their_mean_size": 17.3}, "B2GP-PLYP-D3(BJ) against ωB97M-V": {"on_each_member's_sign": {"agree": 7, "disagree": 0}, "on_each_pair's_order": {"agree": 19, "disagree": 0, "too_close_to_tell": 2}, "mean_difference": -0.0214, "mean_absolute_difference_as_percent_of_the_mean_size": 0.6, "mean_absolute_difference_in_changes_between_members_as_percent_of_their_mean_size": 11.0}, "CCSD(T) against ωB97M-V": {"on_each_member's_sign": {"agree": 7, "disagree": 0}, "on_each_pair's_order": {"agree": 19, "disagree": 0, "too_close_to_tell": 2}, "mean_difference": 0.0357, "mean_absolute_difference_as_percent_of_the_mean_size": 0.7, "mean_absolute_difference_in_changes_between_members_as_percent_of_their_mean_size": 12.8}}}, {"quantity": "the threshold at 0 K of dissociative attachment, with the electron on what remains, in eV", "methods_and_checks": ["A threshold is the least energy that an electron has to bring for the parts at rest, with no barrier or resonance calculated, and a negative one means that the step gives out energy. Single points in PySCF, in a triple-zeta basis with diffuse functions (quadruple zeta for CCSD(T)), on ωB97X-D3(BJ) structures, with a shared spin–orbit shift and, unless the value is vertical, zero-point energy. A member may never have been made. Each ion has the lowest form that any start reached. Other isomers weren't searched for, and may lie lower. Thresholds of attachment aren't checked against measurements."], "members": [{"member": "e⁻ + MoCpF2 → MoCpF⁻ + F (X = Cp)", "note": "The methods disagree on the spin of MoCpF2: the doublet is lower in ωB97M-V, by up to 0.04 eV. The relaxed MoCpF2 is taken as the quartet in every method. Its own record has more doubts.", "ωB97M-V": 4.28, "PBE0-D3(BJ)": 4.35, "r²SCAN-D4": 4.52, "B2GP-PLYP-D3(BJ)": 4.09, "CCSD(T)": 4.05}, {"member": "e⁻ + MoHF2 → MoHF⁻ + F (X = H)", "ωB97M-V": 4.16, "PBE0-D3(BJ)": 3.97, "r²SCAN-D4": 4.14, "B2GP-PLYP-D3(BJ)": 4.14, "CCSD(T)": 4.03}, {"member": "e⁻ + MoMeF2 → MoMeF⁻ + F (X = Me)", "note": "The quartet of MoMeF⁻ lies too close to its sextet to be sure of its spin.", "ωB97M-V": 4.53, "PBE0-D3(BJ)": 4.36, "r²SCAN-D4": 4.57, "B2GP-PLYP-D3(BJ)": 4.49, "CCSD(T)": 4.37}, {"member": "e⁻ + MoF3 → MoF2⁻ + F (X = F)", "note": "The quartet of MoF2⁻ lies too close to its sextet to be sure of its spin.", "ωB97M-V": 4.16, "PBE0-D3(BJ)": 3.94, "r²SCAN-D4": 4.14, "B2GP-PLYP-D3(BJ)": 4.07, "CCSD(T)": 3.99}, {"member": "e⁻ + MoF2Cl → MoFCl⁻ + F (X = Cl)", "ωB97M-V": 3.49, "PBE0-D3(BJ)": 3.32, "r²SCAN-D4": 3.52, "B2GP-PLYP-D3(BJ)": 3.44, "CCSD(T)": 3.35}, {"member": "e⁻ + MoF2(NH2) → MoF(NH2)⁻ + F (X = NH2, amido)", "note": "The methods disagree on the spin of MoF(NH2)⁻: the sextet is lower in PBE0-D3(BJ) and r²SCAN-D4, by up to 0.07 eV. The relaxed MoF(NH2)⁻ is taken as the quartet in every method. In the reference determinant of B2GP-PLYP-D3(BJ), MoF(NH2)⁻ is a mixture of spins (⟨S²⟩ is 4.06, against 3.75 for a pure quartet), which makes B2GP-PLYP-D3(BJ) less sure.", "ωB97M-V": 4.7, "PBE0-D3(BJ)": 4.85, "r²SCAN-D4": 5.07, "B2GP-PLYP-D3(BJ)": 4.79, "CCSD(T)": 4.63}, {"member": "e⁻ + MoF2(OH) → MoF(OH)⁻ + F (X = OH, hydroxo)", "note": "The methods disagree on the spin of MoF(OH)⁻: the quartet is lower in ωB97M-V, by up to 0.15 eV. The relaxed MoF(OH)⁻ is taken as the sextet in every method.", "ωB97M-V": 4.64, "PBE0-D3(BJ)": 4.44, "r²SCAN-D4": 4.64, "B2GP-PLYP-D3(BJ)": 4.57, "CCSD(T)": 4.47}], "agreement": {"margin": 0.05, "all methods": {"on_each_member's_sign": {"agree": 7, "disagree": 0}, "on_each_pair's_order": {"agree": 17, "disagree": 0, "too_close_to_tell": 4}}, "PBE0-D3(BJ) against ωB97M-V": {"on_each_member's_sign": {"agree": 7, "disagree": 0}, "on_each_pair's_order": {"agree": 19, "disagree": 0, "too_close_to_tell": 2}, "mean_difference": -0.104, "mean_absolute_difference_as_percent_of_the_mean_size": 3.9, "mean_absolute_difference_in_changes_between_members_as_percent_of_their_mean_size": 33.7}, "r²SCAN-D4 against ωB97M-V": {"on_each_member's_sign": {"agree": 7, "disagree": 0}, "on_each_pair's_order": {"agree": 19, "disagree": 0, "too_close_to_tell": 2}, "mean_difference": 0.0914, "mean_absolute_difference_as_percent_of_the_mean_size": 2.4, "mean_absolute_difference_in_changes_between_members_as_percent_of_their_mean_size": 34.9}, "B2GP-PLYP-D3(BJ) against ωB97M-V": {"on_each_member's_sign": {"agree": 7, "disagree": 0}, "on_each_pair's_order": {"agree": 18, "disagree": 0, "too_close_to_tell": 3}, "mean_difference": -0.0529, "mean_absolute_difference_as_percent_of_the_mean_size": 1.8, "mean_absolute_difference_in_changes_between_members_as_percent_of_their_mean_size": 20.4}, "CCSD(T) against ωB97M-V": {"on_each_member's_sign": {"agree": 7, "disagree": 0}, "on_each_pair's_order": {"agree": 19, "disagree": 0, "too_close_to_tell": 2}, "mean_difference": -0.153, "mean_absolute_difference_as_percent_of_the_mean_size": 3.6, "mean_absolute_difference_in_changes_between_members_as_percent_of_their_mean_size": 11.9}}}]}